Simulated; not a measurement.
{"formula": "Cs2LaGaCl6", "space_group": "Fm-3m", "property": "spin–orbit splittings at the band edges", "method": {"name": "r²SCAN with spin–orbit coupling", "program": "dft", "known_error": "In our tests on 11 semiconductors with no atom heavier than tellurium, r²SCAN's split-off energies were typically 5% under the measured ones (in Carrier and Wei, arXiv:cond-mat/0403409), while its gaps are usually too narrow, and its spin splittings have had only one test against measurement (Sakano et al., arXiv:1205.3005)."}, "notes": ["The bands, and so the gap, were made self-consistent with spin–orbit coupling, with no atom moved.", "The crystal has an inversion, which with time reversal keeps every level twofold, so no band's spins are split.", "The remaining notes are on the crystal's structure and ground state.", "The gap of a halide in r²SCAN+rVV10 is typically 25 to 35% too narrow, by our tests."], "structure": {"cell": {"a": 11.206}, "sites": [["Cs", "8c", 0.25, 0.25, 0.25], ["La", "4a", 0, 0, 0], ["Ga", "4b", 0.5, 0.5, 0.5], ["Cl", "24e", 0.2459, 0, 0]], "relaxed_in": "r²SCAN+rVV10", "starting_structure": "a calculated one from the Alexandria database"}, "values": {"r²SCAN_gap_without_the_coupling_eV": 3.39, "r²SCAN_gap_with_the_coupling_eV": 3.33, "valence_top_at": "L", "conduction_bottom_at": "Γ", "valence_spin_splitting_meV": 0, "valence_spin_splitting_coefficient_α_eV_Å": 0, "conduction_spin_splitting_meV": 0, "conduction_spin_splitting_coefficient_α_eV_Å": 0}, "ground_state": {"method": "r²SCAN+rVV10", "program": "dft", "energy_above_hull_meV_per_atom": 117, "magnetic_order": "none"}, "notes_on_the_results": {"notes": ["Without the coupling, neither edge is a threefold level that lies clear of the other bands, so no split-off energy is given."]}, "run_times": {"this_property": ["r²SCAN single point, 2 runs (10 atoms): 7 s (3×3×3 k-mesh) and 11 s (5×5×5 k-mesh) on 4 vCPUs (Intel Xeon).", "r²SCAN single point with band energies, 2 runs (10 atoms, 3×3×3 k-mesh): 8 s (bands at 5 k-points) and 13 s (bands at 21 k-points) on 4 vCPUs (Intel Xeon).", "r²SCAN+SOC single point with band energies (10 atoms, 3×3×3 k-mesh, with a search for the band edges over many further k-points): 7 s on 16 vCPUs (Intel Xeon).", "Together these used 4.5 vCPU-minutes."]}}